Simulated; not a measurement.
{"formula": "C10H17N5O5", "space_group": "P2_1", "property": "band gap", "method": {"name": "HSE06, without phonons or spin–orbit coupling, but for the values that name the coupling", "program": "dft", "known_error": "In our tests on crystals of molecules or rare-gas atoms, HSE06's gap was 2 to 4.6 eV narrower than our G₀W₀'s and 3.8 narrower than one measured band gap, though 0.3 above one edge of absorption."}, "notes": ["HSE06's band edges were sought on its k-mesh, at points where the ground state's bands lie at or near their edges, and where its own levels pointed to a narrower gap. So a place that symmetry doesn't fix is usually taken from those bands, and is only rough.", "Coordinates of k are in the reciprocal axes of the conventional cell."], "caution": "The crystal's structure or ground state is in some doubt; see the notes after the results.", "values": {"band_gap_eV": 5.22, "gap_type": "indirect", "valence_top_at": "near k = (0, 0.48, 0)", "conduction_bottom_at": "zone-boundary point k = (0, 0, 0.5)", "least_direct_gap_eV": 5.42, "least_direct_gap_at": "near k = (0, 0.45, 0)", "band_gap_with_spin_orbit_eV": 5.22}, "structure": {"cell": {"a": 11.582, "b": 4.672, "c": 12.179, "beta": 106.36}, "sites": [["C", "2a", 0.0097, 0, 0.1182], ["C", "2a", 0.0487, 0.6452, 0.2412], ["C", "2a", 0.1295, 0.9307, 0.1449], ["C", "2a", 0.2278, 0.0636, 0.1052], ["C", "2a", 0.2944, 0.3451, 0.4823], ["C", "2a", 0.3007, 0.8836, 0.7865], ["C", "2a", 0.3421, 0.0904, 0.206], ["C", "2a", 0.3472, 0.1672, 0.4044], ["C", "2a", 0.3752, 0.6989, 0.8851], ["C", "2a", 0.4429, 0.2356, 0.1695], ["H", "2a", 0.0329, 0.4806, 0.2978], ["H", "2a", 0.0419, 0.6617, 0.9378], ["H", "2a", 0.014, 0.9602, 0.5157], ["H", "2a", 0.1273, 0.2906, 0.8197], ["H", "2a", 0.1235, 0.7997, 0.5985], ["H", "2a", 0.1996, 0.2749, 0.0688], ["H", "2a", 0.2033, 0.2702, 0.4763], ["H", "2a", 0.2494, 0.9359, 0.0382], ["H", "2a", 0.264, 0.4388, 0.273], ["H", "2a", 0.2907, 0.5703, 0.4583], ["H", "2a", 0.3448, 0.4787, 0.6502], ["H", "2a", 0.3189, 0.5289, 0.9035], ["H", "2a", 0.3552, 0.1178, 0.6337], ["H", "2a", 0.3699, 0.8762, 0.238], ["H", "2a", 0.4063, 0.8356, 0.9601], ["H", "2a", 0.4588, 0.34, 0.6038], ["H", "2a", 0.4823, 0.3497, 0.8515], ["O", "2a", 0.0386, 0.7795, 0.5573], ["O", "2a", 0.2574, 0.1091, 0.8119], ["O", "2a", 0.2888, 0.7974, 0.6846], ["O", "2a", 0.4111, 0.9562, 0.4423], ["O", "2a", 0.4491, 0.4998, 0.1661], ["N", "2a", 0.0397, 0.3159, 0.8198], ["N", "2a", 0.1527, 0.7082, 0.2223], ["N", "2a", 0.3161, 0.2551, 0.2965], ["N", "2a", 0.3692, 0.3158, 0.6019], ["N", "2a", 0.476, 0.5664, 0.8573]], "relaxed_in": "r²SCAN+rVV10", "starting_structure": "a measured one from the Crystallography Open Database"}, "ground_state": {"method": "r²SCAN+rVV10", "program": "dft", "energy_above_hull_meV_per_atom": 135, "band_gap_eV": 4.29, "magnetic_order": "none"}, "notes_on_the_results": {"notes": ["Spin–orbit coupling doesn't change the gap in r²SCAN on this structure, and so is taken not to change HSE06's.", "The remaining notes are on the crystal's structure and ground state.", "The crystal's relaxation moved far from the starting structure."]}, "run_times": {"this_property": ["HSE06 single point with band energies (74 atoms, 12 k-points, bands at 9 k-points): 1.9 min on 16 vCPUs (Intel Xeon).", "r²SCAN single point, 2 runs (74 atoms): 14 s (16 k-points) and 28 s (60 k-points) on 16 vCPUs (Intel Xeon).", "r²SCAN single point with band energies, 6 runs (74 atoms, 16 k-points): from 9 s (bands at 10 k-points) to 72 s (bands at 50 k-points) on 16 vCPUs, summing to 3.8 min.", "r²SCAN+SOC single point with band energies (74 atoms, 16 k-points, with a search for the band edges over many further k-points): 5.8 min on 16 vCPUs (Intel Xeon).", "Together these used 3.3 vCPU-hours.", "Of these, the runs added for a study of the band edges with spin–orbit coupling (methods run: r²SCAN, r²SCAN+SOC) used 2.7 vCPU-hours.", "A calculation may also rest on runs that weren't added for it."]}}